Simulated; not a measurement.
{"formula": "FeV(P2O7)2", "space_group": "P1", "property": "effective masses", "method": {"name": "r²SCAN+U without spin–orbit coupling or phonons, as the bare bands' conductivity masses, averaged over each edge's carriers at 300 K", "program": "The DFT code and BoltzTraP2 26.3.1"}, "notes": ["A carrier's mass is the harmonic mean over directions.", "The distance to the next band is the least at one k-point, among the states within 0.1 eV of the edge.", "The moments are held in their order, which a real crystal may have lost at 300 K. Another order, even of nearly the same energy, can halve or double a heavy mass.", "Values are capped at 50 mₑ. A heavier mass is only rough, and the interpolation's noise can make it far too light.", "These masses can depend strongly on the U, and with the same U two codes differed by a quarter in one of our tests. Real carriers in such a crystal may hop as small polarons, which are left out.", "The remaining notes are on the crystal's structure and ground state.", "In our tests on oxides, the gap in r²SCAN with a U missed measured ones by 0.5 eV on average, and was about as often too wide as too narrow.", "r²SCAN+U can choose the wrong magnetic order, or give one to a crystal that really has none."], "caution": "Some of these results are doubtful; see the notes after them.", "structure": {"cell": {"a": 4.811, "b": 6.958, "c": 7.948, "alpha": 89.51, "beta": 89.06, "gamma": 74.05}, "sites": [["Fe", "1a", -0.0037, 0.0012, 0.0007], ["V", "1a", 0.4274, 0.5402, 0.4986], ["P", "1a", 0.4546, 0.1588, 0.76], ["P", "1a", 0.6017, 0.7633, 0.1792], ["P", "1a", 0.8202, 0.7726, 0.6864], ["P", "1a", 0.9845, 0.3775, 0.2637], ["O", "1a", 0.0748, 0.1876, 0.168], ["O", "1a", 0.0661, 0.7096, 0.5561], ["O", "1a", 0.1824, 0.1034, 0.8024], ["O", "1a", 0.2477, 0.4401, 0.3229], ["O", "1a", 0.3655, 0.8015, 0.0536], ["O", "1a", 0.386, 0.3458, 0.6434], ["O", "1a", 0.4827, 0.7369, 0.3594], ["O", "1a", 0.6153, 0.6388, 0.6695], ["O", "1a", 0.6453, 0.9923, 0.6321], ["O", "1a", 0.6335, 0.183, 0.9068], ["O", "1a", 0.782, 0.3752, 0.4165], ["O", "1a", 0.781, 0.9078, 0.1866], ["O", "1a", 0.8077, 0.5438, 0.1395], ["O", "1a", 0.9242, 0.7759, 0.8615]], "relaxed_in": "r²SCAN+U (U = 2.5 eV on Fe and 1 eV on V)", "starting_structure": "a calculated one from the Materials Project"}, "values": {"electron_mass_mₑ": 3.6, "electron_masses_by_direction_mₑ": {"along a": 1.2, "at 16° from the normal to the ab plane": "over 50", "at 16° from the normal to the ac plane": "over 50"}, "electron_density_of_states_mass_mₑ": 8.7, "effective_density_of_conduction_states_at_300_K_per_cm3": 6.5e+20, "distance_to_the_next_conduction_band_of_its_spin_eV": 0.09, "hole_mass_mₑ": 4.7, "hole_masses_by_direction_mₑ": {"at 5° from [01−1]": 2.8, "at 15° from a": 3.5, "at 16° from [011]": "over 50"}, "hole_density_of_states_mass_mₑ": 6.5, "effective_density_of_valence_states_at_300_K_per_cm3": 4.1e+20, "distance_to_the_next_valence_band_of_its_spin_eV": 0.08}, "ground_state": {"method": "r²SCAN+U", "program": "dft", "energy_above_hull_meV_per_atom": 27, "magnetic_order": "antiferromagnetic"}, "notes_on_the_results": {"notes": ["Electrons: 1.22 mₑ along a, 170 at 16° from the normal to the ab plane and 800 at 16° from the normal to the ac plane, with a harmonic mean of 3.63. Their density-of-states mass, with all bands and valleys, is 8.74 mₑ. At the edge's own wavevector, the next band of its spin lies 0.18 eV higher. Among the states within 0.1 eV of the edge, that vertical distance falls to about 0.09 eV.", "Holes: 2.84 mₑ at 5° from [01−1], 3.54 at 15° from a and 99 at 16° from [011], with a harmonic mean of 4.65. Their density-of-states mass, with all bands and valleys, is 6.46 mₑ. At the edge's own wavevector, the next band of its spin lies 0.30 eV lower. Among the states within 0.1 eV of the edge, that vertical distance falls to about 0.08 eV.", "The gap of these bands, 1.39 eV, is well under HSE06's, 2.33, but HSE06 can overstate the gaps of such compounds, so either may be the nearer.", "The magnetic cell is twice as large as the crystal's primitive cell. That folds the bands, so the next band can be the same one, brought from another wavevector."], "on_the_method": {"known_error": "We have no test on magnets or on bands as narrow as its electrons' and holes', whose masses depend strongly on the functional and the U, and whose real carriers often hop as small polarons."}}, "run_times": {"this_property": ["r²SCAN+U single point with band energies, 5 runs (40 atoms, 80 k-points, spin-polarised): from 1.9 min (bands at 61 k-points) to 6.9 min (bands at 320 k-points) on 16 vCPUs (AMD EPYC), summing to 26 min.", "BoltzTraP2, band interpolation and Boltzmann transport (40 atoms, 22 bands, 593 irreducible k-points): 9 s on 4 vCPUs (AMD EPYC).", "Together these used 6.8 vCPU-hours."]}}